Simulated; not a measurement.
{"formula": "Y2Pd2Sn", "space_group": "Immm", "property": "electric field gradients and quadrupole couplings", "method": {"name": "r²SCAN", "program": "our DFT code", "known_error": "In our tests on 74 crystals, 83 quadrupole couplings of various elements lay typically 10% from the measured ones, and within 25% four times in five, though small ones can be far off."}, "notes": ["The gradients are for atoms at rest. Vzz is the tensor's principal value of largest size. A coupling is the size of eQVzz/h, for the isotope's tabulated quadrupole moment Q (Stone, IAEA, INDC(NDS)-0833, 2021).", "Spin–orbit coupling is left out, which can move the gradients at and beside Sn. In our tests it moved some heavy elements' by next to nothing, and Bi's in Bi₂Se₃ by over half.", "The gradient at Pd is what is left of large parts that cancel. In our repeats of gradients over 0.3 × 10²¹ V/m² that passed our other checks, our DFT code's and VASP's sizes differed by over a quarter at 3 of 36 sites of Pd and 12 of 55 of Pt."], "caution": "Some of these results are doubtful; see the notes after them.", "values": {"sites": {"Y": {"Vzz_1e21_V_per_m2": 3.54, "asymmetry": 0.02}, "Pd": {"Vzz_1e21_V_per_m2": 17.5, "asymmetry": 0.1, "Vzz_axis": "along c", "isotope": "105Pd", "quadrupole_coupling_size_MHz": 279, "highest_NQR_line_MHz": 83.5}, "Sn": {"Vzz_1e21_V_per_m2": -1.85, "asymmetry": 0.84}}}, "structure": {"cell": {"a": 4.541, "b": 5.885, "c": 8.228}, "sites": [["Y", "4i", 0, 0, 0.2958], ["Pd", "4g", 0, 0.2746, 0], ["Sn", "2b", 0, 0.5, 0.5]], "relaxed_in": "r²SCAN", "starting_structure": "a calculated one from the Alexandria database"}, "ground_state": {"method": "r²SCAN", "program": "our DFT code", "energy_above_hull_meV_per_atom": 19, "magnetic_order": "none"}, "notes_on_the_results": {"notes": ["By Löwdin's projections, Pd's d orbitals hold 9.34 electrons, and dxy + dx²−y² − (dxz + dyz)/2 − dz² is +0.01, with z along the axis of Vzz. These counts move charge from anions to cations, so they compare only between sites with like neighbours, and to about 0.03 electron. A positive imbalance makes Vzz more positive, but uneven p orbitals, which aren't counted, often outweigh it.", "At Y and Sn, a coarser mesh of k-points may change the gradient by up to a quarter, or by 0.04 × 10²¹ V/m² where it is small.", "Where the asymmetry is near 1, Vzz's sign and axis say little.", "The remaining notes are on the crystal's structure and ground state.", "The crystal lies 19 meV per atom above another structure of this formula, one built by analogy with a form of Ce₂Pd₂Sn, in space group P4/mbm."]}, "run_times": {"this_property": ["Our DFT code, r²SCAN single point with electric field gradients (5 atoms, 3,888 k-points): 14 s on 16 vCPUs (Intel Xeon).", "Our DFT code, r²SCAN single point with electric field gradients (5 atoms, 1,728 k-points): 27 s on 4 vCPUs (Intel Xeon).", "Our DFT code, r²SCAN single point (5 atoms, 864 k-points): 12 s on 4 vCPUs (AMD EPYC).", "Together these used 6.3 vCPU-minutes."]}}